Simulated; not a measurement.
{"formula": "La2Ni3Sn5", "space_group": "Ibam", "property": "orbital make-up of the electronic states", "method": {"name": "r²SCAN, with Löwdin's projections of the states", "program": "our DFT code", "known_error": "In our tests on 61 crystals, our DFT code and VASP agreed within 0.05 eV on a centre and 1 point on a share nine times in ten, but another choice of orbitals often changes a share by 10 to 60% of itself, and typically moves a centre by 0.1 eV, or by 0.3 for an early metal's d and 0.7 for a metal's p."}, "notes": ["Our DFT code projects the states on free atoms' orbitals, made orthogonal by Löwdin's method, and our own script averages over energy, so counts and shares are approximate.", "A shell's centre is the mean energy of the middle 80% of its filled states, over all its element's atoms, and its marks are the means around their 10% and 90% points. Its count includes its share of the bonds, so a formally empty shell has one too.", "Energies are from the Fermi level, and states are counted down to −12 eV, or −17 for La 5d, Sn 5s and Sn 5p. A shell may have gaps between its marks, so its centre is a mean and needn't be a level. Weight in a distant band can pull a mark far out, and the centre too.", "Densities of states are of both spins, and are converged to about 5%, except beside narrow peaks and in dips. Those at the Fermi level are averaged over about 0.1 eV, so beside a steep edge they take in its tail.", "The rest of the states lies in shells that aren't named, such as most elements' outer s, or in no orbital, as between the atoms. Most metals' empty p shells aren't projected on, so their neighbours' counts and shares take in part of that weight.", "The d shell of La is wide enough to take in part of the neighbours' states, so its weight in the filled states and at the Fermi level can be too high.", "The f shell of La is empty in the free atom, so its count is mixed in from other states, and its weight in the filled states and at the Fermi level depends much on the projection.", "These states are calculated without spin–orbit coupling, which would split Sn 5p."], "values": {"filled_shells": {"La 5d": {"electrons_per_atom": 2.3, "centre_eV": -2.61, "lower_mark_eV": -7.5, "upper_mark_eV": -0.5}, "La 4f": {"electrons_per_atom": 0.2, "centre_eV": -1.72, "lower_mark_eV": -4.8, "upper_mark_eV": -0.3}, "Ni 3d": {"electrons_per_atom": 8.9, "centre_eV": -1.96, "lower_mark_eV": -3.0, "upper_mark_eV": -1.0}, "Sn 5s": {"electrons_per_atom": 1.4, "centre_eV": -7.8, "lower_mark_eV": -10.1, "upper_mark_eV": -3.7}, "Sn 5p": {"electrons_per_atom": 2.7, "centre_eV": -3.21, "lower_mark_eV": -6.9, "upper_mark_eV": -1.0}}, "states_at_the_fermi_level_per_eV_per_atom": 0.35, "mean_states_per_eV_per_atom_in_ranges_from_the_fermi_level": {"−1.5 to 0 eV": 0.72, "−0.3 to 0 eV": 0.31, "0 to 0.3 eV": 0.4, "0 to 1.5 eV": 0.53}, "shares_at_the_fermi_level_percent": {"Ni 3d": 34, "Sn 5p": 29, "La 5d": 20, "Sn 5s": 6, "La 4f": 5, "the rest": 6}, "states_at_the_fermi_level_per_eV_per_atom_of_its_element": {"La 5d": 0.36, "La 4f": 0.094, "Ni 3d": 0.39, "Sn 5s": 0.041, "Sn 5p": 0.2}}, "structure": {"cell": {"a": 10.528, "b": 12.787, "c": 6.447}, "sites": [["La", "8j", 0.2404, 0.3624, 0], ["Ni", "4a", 0, 0, 0.25], ["Ni", "8j", 0.1105, 0.6319, 0], ["Sn", "4b", 0.5, 0, 0.25], ["Sn", "8g", 0, 0.2424, 0.25], ["Sn", "8j", 0.1556, 0.0948, 0]], "relaxed_in": "r²SCAN", "starting_structure": "a calculated one from the Alexandria database"}, "ground_state": {"method": "r²SCAN", "program": "our DFT code", "energy_above_hull_meV_per_atom": 34, "magnetic_order": "none"}, "notes_on_the_results": {"notes": ["Within 1.5 eV of the Fermi level the density of states, per eV and atom and averaged over about 0.1 eV, is highest (1.43) at the lower end of that range. Within 1.5 eV of the Fermi level it is lowest (0.30) at +0.50 eV."]}, "run_times": {"this_property": ["Our DFT code, r²SCAN single point with density of states (20 atoms, 7×7×7 k-mesh, 12×12×12 k-mesh for the density of states): 5.9 min on 16 vCPUs (Intel Xeon)."]}}